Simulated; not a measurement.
{"formula": "InAlAs2", "space_group": "P-4m2", "property": "lattice thermal conductivity", "of": {"temperature_K": 300}, "method": {"name": "the phonons' Boltzmann equation with three-phonon, four-phonon and isotope scattering, and wave-like tunnelling between branches, on forces from r²SCAN+rVV10", "program": "The DFT code, phono3py 4.13 and FourPhonon 1.3, with our own scripts for the force constants", "known_error": "In our test of r²SCAN near 300 K on 44 crystals that are bonded in three dimensions, it lay typically 13% above single crystals' measured values and 50% above polycrystals', and one in ten was off by a factor of 2."}, "notes": ["In and Al are ordered here on sites with like surroundings, over which a real sample may mix them at random. The conductivity is the ordered model's. Scattering by disorder is left out, so the disordered alloy's may be several times lower, above all where it mixes unlike masses.", "The conductivity is a mean over directions, for the perfect lattice as it is at 0 K, whether or not that survives to this temperature.", "The force constants were fitted to the forces in 128 randomly displaced supercells, with Born charges found by perturbation theory with r²SCAN.", "The strongest bonds set the cubic forces' share, which says little of a loosely held atom.", "The carriers' medians are weighted by the heat that each mode carries, and that of the free path needn't be the product of the other two. These medians follow whichever modes still carry the heat, so more scattering can raise them.", "Branches are counted from the lowest at each wavevector.", "The phonons' mesh has 3,757 wavevectors, and a listed mode's share of the heat is that of all its equivalent wavevectors together. The modes nearest Γ also stand for the longer waves that the mesh misses, so their shares, and those of the lowest frequencies, depend on the mesh.", "The grains' walls are taken to scatter every phonon.", "Wavevectors q are in the reciprocal axes of the conventional cell.", "The remaining notes are on the crystal's structure and ground state.", "The gap in r²SCAN+rVV10 is typically 20 to 30% too narrow, by our tests."], "caution": "The crystal's structure or ground state is in some doubt; see the notes after the results.", "values": {"conductivity_W_per_m_K": 25, "conductivity_by_axis_W_per_m_K": {"a": 27, "b": 27, "c": 20}, "isotopically_pure_conductivity_W_per_m_K": 25, "conductivity_in_100_nm_grains_W_per_m_K": 9.9, "lattice_thermal_diffusivity_mm2_per_s": 16, "isochoric_heat_capacity_MJ_per_m3_K": 1.51, "heat_carriers": {"median_free_path_nm": 200, "median_speed_km_per_s": 2.3, "median_lifetime_ps": 82, "percent_of_heat_capacity_that_carries_half_the_heat": 1.9}, "frequency_below_which_heat_is_carried_cm-1": {"50%": 50, "90%": 107}, "percent_of_heat_by_frequency_cm-1": {"0 to 20": 11, "20 to 40": 27, "40 to 60": 26, "60 to 80": 17, "80 to 100": 8, "100 to 120": 4, "120 to 140": 1, "140 to 160": 1, "over 160": 5}, "percent_of_heat_by_branch": {"1": 27, "2": 31, "3": 23, "4": 9, "5": 7, "6": 2, "7 to 12": 2}, "modes_that_carry_the_most_heat": [{"branch": 3, "at": "q = (1/17, 0, 0)", "equivalent_wavevectors": 4, "frequency_cm-1": 24, "speed_km_per_s": 4.9, "lifetime_ps": 420, "percent_of_heat": 3.5}, {"branch": 1, "at": "q = (1/17, 0, 0)", "equivalent_wavevectors": 4, "frequency_cm-1": 10, "speed_km_per_s": 2.1, "lifetime_ps": 1300, "percent_of_heat": 2.0}, {"branch": 3, "at": "q = (1/17, 0, 1/13)", "equivalent_wavevectors": 8, "frequency_cm-1": 34, "speed_km_per_s": 5.0, "lifetime_ps": 140, "percent_of_heat": 2.0}, {"branch": 3, "at": "q = (1/17, 1/17, 1/13)", "equivalent_wavevectors": 8, "frequency_cm-1": 39, "speed_km_per_s": 4.5, "lifetime_ps": 160, "percent_of_heat": 1.7}, {"branch": 3, "at": "q = (1/17, 1/17, 0)", "equivalent_wavevectors": 4, "frequency_cm-1": 31, "speed_km_per_s": 4.4, "lifetime_ps": 280, "percent_of_heat": 1.6}, {"branch": 1, "at": "q = (1/17, 0, 1/13)", "equivalent_wavevectors": 8, "frequency_cm-1": 15, "speed_km_per_s": 2.3, "lifetime_ps": 560, "percent_of_heat": 1.6}, {"branch": 2, "at": "q = (1/17, 0, 1/13)", "equivalent_wavevectors": 8, "frequency_cm-1": 16, "speed_km_per_s": 2.5, "lifetime_ps": 390, "percent_of_heat": 1.4}, {"branch": 1, "at": "q = (1/17, 1/17, 1/13)", "equivalent_wavevectors": 8, "frequency_cm-1": 18, "speed_km_per_s": 2.5, "lifetime_ps": 370, "percent_of_heat": 1.2}], "heat_capacity_weighted_anharmonic_linewidth_percent_of_frequency": 0.47, "cubic_forces_at_classical_thermal_displacements_percent_of_harmonic": 17, "four_phonon_percent_of_heat_carrying_phonons_scattering": 14, "tunnelling_percent_of_conductivity": 0}, "structure": {"cell": {"a": 4.144, "c": 5.875}, "sites": [["In", "1a", 0, 0, 0], ["Al", "1c", 0.5, 0.5, 0.5], ["As", "2g", 0, 0.5, 0.2714]], "relaxed_in": "r²SCAN+rVV10", "starting_structure": "a calculated one, made by putting other elements into a structure from the Materials Project or the Crystallography Open Database and relaxing it with the learned potential PET-OMat"}, "ground_state": {"method": "r²SCAN+rVV10", "program": "dft", "energy_above_hull_meV_per_atom": 12, "magnetic_order": "none"}, "notes_on_the_results": {"notes": ["The conductivity would be 19% higher without four-phonon scattering, and 3% lower in the relaxation-time approximation.", "Our own correction for the longest sound waves, which phono3py's mesh samples poorly, gives 8% of the conductivity.", "A separate calculation of its harmonic spectrum, by frozen waves, found no imaginary mode at its own wavevectors.", "The remaining notes are on the crystal's structure and ground state.", "Another structure of this formula, one from Alexandria in space group I-42d, lies 12 meV per atom below the crystal."]}, "run_times": {"this_property": ["Drawing of randomly displaced supercells: 1 s on 4 vCPUs (AMD EPYC).", "r²SCAN+rVV10 single point, 40 runs: from 7 s (32 atoms, 2×2×2 k-mesh) to 26 s (32 atoms, 3×3×3 k-mesh) on 16 vCPUs (AMD EPYC), summing to 7.7 min.", "r²SCAN+rVV10 single point, 92 runs: from 5 s (16 atoms, 2×2×2 k-mesh) to 32 s (28 atoms, 9 k-points) on 4 vCPUs, summing to 23 min.", "r²SCAN DFPT permittivity and Born charges with their ground state (4 atoms, 216 k-points, 1,000-point k-mesh for the density and further k-points of its own for the field's response): 91 s on 4 vCPUs (AMD EPYC).", "phono3py and FourPhonon, phonon Boltzmann transport with three-phonon scattering and randomly sampled four-phonon processes, after a fit of force constants to given forces (4 atoms, 3,757 three-phonon q-points): 2.9 min on 16 vCPUs (Intel Xeon).", "Together these used 4.5 vCPU-hours."]}}